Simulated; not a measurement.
{"material": "amorphous Zr₅₀N₄₀Ir₁₀", "nominal_atomic_percent": {"Ir": 10.0, "N": 40.0, "Zr": 50.0}, "how_its_cells_were_made": "The learned potential PET-MAD-S 1.6 cooled 6 melts of about 100 atoms (starting temperature 3900 to 4200 K) at 86 to 92 K/ps, with its pressure corrected to DFT's, to 45% of their starting temperature, and then to 300 K in a few ps. VASP, in r²SCAN at one k-point, without spin, then relaxed each glass's atoms and volume at 0 K. Springs keep nitrogen atoms from pairing while a cell is hot, so a real melt might lose that nitrogen as gas. So fast a quench leaves more disorder than a real glass has, and the composition may really crystallise or unmix.", "cell": "Number 2 of 6. One cell's values scatter about the glass's.", "atoms_in_the_cell": {"Ir": 10, "N": 40, "Zr": 50}, "structure": {"method": "A learned potential's quench, relaxed in r²SCAN by VASP.", "cubic_cell_side_angstrom": 11.556, "positions_angstrom": {"Ir": [[11.23, 7.08, 9.03], [3.23, 3.29, 8.06], [3.65, 5.3, 10.54], [0.16, 9.46, 5.62], [8.26, 0.53, 0.48], [6.01, 0.84, 9.95], [8.83, 8.09, 10.65], [2.2, 1.26, 0.65], [0.91, 5.19, 5.95], [0.63, 2.74, 2.48]], "N": [[11.45, 10.14, 9.71], [10.57, 4.98, 0.12], [3.12, 7.53, 7.69], [6.42, 4.88, 4.41], [0.02, 1.34, 9.01], [9.78, 1.84, 11.21], [8.47, 6.71, 5.15], [2.05, 5.53, 1.28], [2.82, 7.18, 3.6], [10.9, 8.79, 1.4], [5.28, 6.19, 1.92], [5.16, 8.65, 0.17], [7.94, 10.52, 3.91], [7.23, 0.83, 6.18], [6.62, 1.4, 3.28], [6.72, 3.43, 7.34], [9.17, 4.1, 6.13], [9.54, 3.49, 8.86], [6.97, 4.53, 10.14], [10.5, 5.85, 3.27], [8.45, 9.8, 9.3], [8.17, 9.19, 6.62], [2.32, 9.03, 1.54], [2.12, 11.27, 7.93], [10.56, 11.16, 2.81], [5.72, 9.13, 8.76], [8.02, 5.46, 1.11], [4.62, 10.99, 2.45], [8.74, 3.46, 3.2], [9.61, 0.06, 7.56], [5.46, 8.22, 4.62], [2.78, 9.61, 10.1], [1.76, 1.11, 5.42], [3.59, 4.26, 3.75], [9.98, 1.5, 5.13], [5.03, 10.89, 6.72], [5.16, 3.01, 1.59], [8.16, 7.91, 2.56], [6.1, 6.47, 7.48], [4.48, 1.69, 4.99]], "Zr": [[1.44, 0.09, 9.92], [4.82, 8.51, 6.73], [5.35, 1.91, 7.12], [9.0, 9.91, 2.0], [5.5, 3.09, 3.76], [2.15, 5.75, 8.24], [4.21, 10.88, 8.75], [11.07, 0.77, 1.05], [9.37, 10.88, 5.53], [0.7, 8.84, 11.31], [8.65, 2.21, 6.95], [0.86, 5.74, 11.09], [5.81, 1.0, 1.38], [8.19, 5.53, 3.3], [11.19, 2.99, 10.08], [3.44, 7.12, 1.25], [3.88, 9.21, 3.5], [10.38, 4.95, 7.62], [7.91, 2.66, 10.06], [2.09, 7.63, 5.56], [9.53, 3.53, 1.24], [9.81, 0.03, 9.71], [3.08, 3.71, 1.7], [7.31, 5.19, 6.25], [4.2, 7.95, 9.84], [1.2, 5.54, 3.28], [10.42, 3.64, 4.48], [5.96, 11.53, 4.67], [0.35, 0.58, 7.1], [4.72, 6.13, 3.89], [2.93, 10.93, 5.92], [2.6, 3.09, 5.33], [5.47, 4.78, 8.7], [7.49, 7.88, 8.27], [10.14, 9.23, 7.96], [0.62, 9.6, 2.89], [8.87, 5.54, 10.4], [6.86, 7.45, 0.98], [6.79, 10.0, 10.72], [0.19, 0.85, 4.08], [6.02, 4.57, 0.49], [7.51, 8.5, 4.57], [10.0, 6.9, 1.33], [1.66, 9.08, 8.23], [3.89, 2.35, 10.47], [8.64, 1.24, 3.25], [10.52, 7.03, 5.09], [3.11, 0.73, 3.21], [3.57, 10.34, 0.53], [7.15, 10.85, 7.71]]}}, "density": {"method": "The volume that VASP's r²SCAN gave after the learned potential's quench.", "known_error": "Against 31 measured amorphous metals it was 3% high on average, and its root-mean-square error in a change was 9%.", "g_per_cm3": 7.58}, "resistivity": {"method": "Calculated by the Kubo–Greenwood formula, in r²SCAN without spin, by our plane-wave PAW DFT code, at 500 eV on a shifted 3×3×3 mesh. The formula's delta function is broadened to a half-width of 0.1 eV at 1/e of its height. The conductivity is averaged over the axes. The structure is VASP's relaxed one, with no thermal motion, so the temperature enters only by the Fermi function. Spin–orbit coupling, localisation beyond the cell, and a real sample's impurities, voids and surfaces are left out.", "known_error": "It narrowly missed our bar on 93 measured amorphous metals with under 40% of Mn, Fe and Co. It was about 10% low on average, and the root-mean-square error of the logarithm was 26% (32% among films), against 53% for one constant. By a split made afterwards, the 71 that are based on transition metals give 21% against 28%, with 83% of clearly different pairs in the right order, where our bar is 85%. All ten that measure over 300 µΩ cm came out at 0.4 to 0.7 of that. Only one of the 93 held nitrogen, and none was a boride or phosphide of an early transition metal.", "at_300_k_microohm_cm": 401.0, "at_other_broadenings_microohm_cm": {"0.05 eV": 430.0, "0.2 eV": 399.0, "0.4 eV": 369.0}, "notes_on_the_results": {"cautions": ["The ten checked alloys that were calculated at over 200 µΩ cm came out at 0.5 to 1.4 of their measured values, and mostly too low."]}}, "density_of_states": {"method": "Our sums over the same levels, in r²SCAN without spin, by our plane-wave PAW DFT code, each broadened by exp(−x²/s²) with s = 0.15 eV, and counting both spins.", "known_error": "It wasn't checked against measurements. A measured Sommerfeld coefficient is larger than the bare one, by the electrons' coupling to vibrations and spins.", "at_the_fermi_level_per_ev_and_atom": 0.38}, "run_times": ["r²SCAN ground state and Kubo–Greenwood sums in our DFT code (100 atoms): 143 s on 16 vCPUs (AMD EPYC)."]}